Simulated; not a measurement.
{"formula": "Ru2TiSn", "space_group": "Fm-3m", "property": "point defect", "of": {"defect": "Ti vacancy"}, "method": {"name": "HSE06 supercell at one k-point, with the atoms held where r²SCAN left them after a search in PBEsol, and corrected for its size", "program": "VASP 6.6.1, with our DFT code for the band gap and the permittivities, and pydefect 0.10.1 for the correction"}, "notes": ["Charges from +2 to −4 were calculated, in a supercell of 52 atoms whose images lie 9.9 Å apart. There, at one mean-value k-point, away from Γ, VASP relaxed eleven defect structures with PBEsol, and then, with r²SCAN, the best at each charge that the defect held. A relaxation stops, often at its first step in the second functional, once it is predicted to gain under 4 meV more in the first or 8 meV in the second, and that gain is counted. One that runs out of steps may have up to 50 meV left. The size correction (after Kumagai and Oba) uses a static permittivity of 58, from our DFT code's perturbation theory with r²SCAN. That functional gives this crystal a direct gap of only 0.23 eV, so the permittivity is a rough one, from a coarse k-mesh that avoids the points of high symmetry.", "VASP then ran HSE06 on one of the defect's structures and on the perfect cell, with the atoms held. Those are the states that were stable in r²SCAN or might become so, and the hybrid hasn't tested any other charge. The valence-band top is the perfect cell's highest level, moved by r²SCAN's step from its k-point to the true top, and the gap of 0.7 eV is HSE06's by our DFT code. These values leave out spin–orbit coupling, which hardly changes the ground state's gap.", "The remaining notes are on the crystal's structure and ground state.", "In an intermetallic compound, boride, carbide or silicide of a transition metal, the gap in r²SCAN can be too wide as well as too narrow."], "caution": "Some of these results are doubtful; see the notes after them.", "structure": {"cell": {"a": 6.252}, "sites": [["Ru", "8c", 0.25, 0.25, 0.25], ["Ti", "4a", 0, 0, 0], ["Sn", "4b", 0.5, 0.5, 0.5]], "relaxed_in": "r²SCAN", "starting_structure": "a calculated one from the Materials Cloud three-dimensional crystals database, as copied in the data set Massive Atomic Diversity"}, "values": {"host_band_gap_eV": 0.67, "stable_charges": null, "transition_levels": [{"charges": "0/-1", "above_valence_band_eV": null, "below_conduction_band_eV": null}, {"charges": "-1/-2", "above_valence_band_eV": null, "below_conduction_band_eV": null}, {"charges": "-2/-3", "above_valence_band_eV": null, "below_conduction_band_eV": null}, {"charges": "-3/-4", "above_valence_band_eV": null, "below_conduction_band_eV": null}]}, "ground_state": {"method": "r²SCAN", "program": "our DFT code", "energy_above_hull_meV_per_atom": 0, "magnetic_order": "none"}, "notes_on_the_results": {"notes": ["As the Fermi level rises through the gap, the defect's charge seems to go from 0 to −1, then −2, then −3, then −4. (0/−1) isn't settled: at a charge of 0, a further hole may well be held like the one before it, but this method can't show by how much. (−1/−2) isn't settled: at a charge of −1, a further hole may well be held like the one before it, but this method can't show by how much. (−2/−3) isn't settled: at a charge of −2, a further hole may well be held like the one before it, but this method can't show by how much. (−3/−4) isn't settled: at a charge of −3, its hole might trap itself in so polar a crystal, and no distortion that would trap it was calculated. It isn't known whether the defect can turn positive.", "Counting from the valence-band top, the study from r²SCAN's energies, in the same gap, has (0/−1) not settled; (−1/−2) not settled; (−2/−3) not settled; (−3/−4) not settled. Not all of that study's levels are settled.", "At a charge of −4, its 8 nearest Ru (at first 2.71 Å away) move about 0.05 Å outwards, and its 6 nearest Sn (at first 3.13 Å away) move about 0.1 Å inwards."], "on_the_method": {"known_error": "This sort of defect wasn't checked systematically, but donors' levels deeper than 0.1 eV were 0.3 eV from measured ones on average, and anion vacancies' 0.5 eV."}}, "run_times": {"this_property": ["Our DFT code, r²SCAN single point (4 atoms, 5×5×5 k-mesh): 4 s on 4 vCPUs (Intel Xeon Platinum 8259CL).", "Our DFT code, HSE06 single point (4 atoms, 6×6×6 k-mesh): 9 s on 16 vCPUs (AMD EPYC).", "Our DFT code, HSE06 single point with band energies (4 atoms, 6×6×6 k-mesh, bands at 2 k-points): 22 s on 16 vCPUs (AMD EPYC).", "Our DFT code, r²SCAN single point with band energies (4 atoms, 7×7×7 k-mesh, bands at 4 k-points): 4 s on 4 vCPUs (AMD EPYC).", "Our DFT code, r²SCAN DFPT permittivity and Born charges with their ground state (4 atoms, 5×5×5 k-mesh): 42 s on 4 vCPUs (AMD EPYC).", "Our DFT code, r²SCAN DFPT Γ-point phonons with their ground state (4 atoms, 5×5×5 k-mesh): 69 s on 4 vCPUs (AMD EPYC).", "pydefect, finite-size charge corrections, 11 runs: 2 to 3 s each on 4 vCPUs (AMD EPYC), summing to 29 s.", "Its runs, timed or not, include those on the perfect crystal, and the semilocal search for the defect's structures."]}}